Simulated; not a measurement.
{"material": "amorphous SiO₂/largely crystalline HfO₂ with an oxide layer of 75% Dy and 25% Sr", "family": "dipole layers between amorphous silica and largely crystalline hafnia", "design": {"dopant": "Dy", "codopant": "Sr", "share": 25}, "added_cations_1e14_per_cm2": {"Dy": 5.44, "Sr": 1.81}, "method": "Learned potentials made this structure. NEP89 quenched the two films, and PET-MAD relaxed them, and then, with every mass set to 25 u, melted the middle of the stack at 5000 K, held it at 3200 K for 4.5 ps, cooled it to 1400 K in 9 ps and then to 100 K, and relaxed it. r²SCAN in our DFT code at 500 eV (PAW, Γ point, dipole correction) then relaxed it for up to 12 steps, towards 0.12 eV/Å. Atoms tagged 0 stayed where the potentials put them, and those tagged 2 moved as one body. The undoped stacks' and crystalline oxides' values were calculated beforehand in our DFT code, with the same PAW files. A threshold shift is the vacuum step of a blank, which is the same stack with a layer of HfO₂, less this stack's. The learned potential is poor for open 4f shells, so it melted Y in place of Dy, and only the DFT relaxation tells the two apart. There Dy is trivalent, with its 4f electrons held in the core, so their levels are left out of the gap.", "check_against_measurements": "This method missed its check: for six elements, differences between mean shifts were 0.32 V off, where 0.25 was allowed and predicting no change gives 0.44. That supports a large change's direction, and not its size. The other quantities are unchecked. Measured with Dy alone, in other stacks: about −0.25 V from a 1 nm cap, of which an unknown share reached the interface (Van Elshocht et al., Journal of Vacuum Science and Technology B 27, 209, 2009). Measured with Sr alone, in other stacks: the most negative of five caps of unknown dose (Kirsch et al., Applied Physics Letters, 2008), whose shifts were 0.25 to 0.6 V in size (Sivasubramani et al., VLSI Symposium 2007).", "limits": "There is no silicon channel, gate metal or fixed charge, and the layer was put at the interface by hand. The potentials have no explicit long-range electrostatics. PET-MAD's energies favour large dipoles more than r²SCAN's do, so it probably exaggerates differences between layers. The slab's free faces can set its gap. The melt's height is fixed by an assumed volume for each oxide, which the added thickness mostly repeats.", "note": "This is one small glass. Its step scatters from glass to glass by 0.6 to 1.2 V, depending on the layer, so only the mean of many is a prediction. A state's shares are as our DFT code divides it among the atoms, and another division would give other shares.", "caution": "Some of these results are doubtful; see the notes after them.", "zero_of_the_shifts": "The blank only adds HfO₂ to HfO₂, which should shift nothing, yet its vacuum step lies 0.26 ± 0.05 V from that of the stack with no layer, for an unknown cause. So the zero of these shifts is unsure by about that much, and those from the blank were mostly more negative than the measured ones.", "threshold_shift_of_all_cells_V": {"mean": -0.654, "standard_error": 0.077, "cells": 128, "mean_from_the_stack_with_no_layer": -0.39}, "r2SCAN": {"vacuum_step_hafnia_less_silica_eV": -0.764, "slab_gap_eV": 3.915, "highest_filled_state_shares": {"Si": 0.0, "O": 0.95, "Hf": 0.03, "Dy": 0.02, "Sr": 0.0}, "lowest_empty_state_shares": {"Si": 0.19, "O": 0.65, "Hf": 0.01, "Dy": 0.05, "Sr": 0.09}, "threshold_shift_V": -1.168, "largest_force_left_eV_per_angstrom": 0.038, "dopants": {"Dy": {"effective_coordination_number": 5.64, "oxygen_bond_angstrom": 2.274, "share_of_its_oxygens_on_Si": 0.43, "share_of_its_oxygens_on_Hf": 0.57}, "Sr": {"effective_coordination_number": 4.05, "oxygen_bond_angstrom": 2.496, "share_of_its_oxygens_on_Si": 0.8, "share_of_its_oxygens_on_Hf": 0.2}}, "Si_O_Si_bridges": 42, "oxygens_on_one_Si": 12, "O_O_bonds": 0}, "structure_from_the_learned_potentials": {"cell_angstrom": [10.5, 10.5, 29.0], "elements": "Si O O O O Si Si O O O Si O Si O O Si Si O Si Si O O O O O O O Si O O Si O O O O O O O Si O Si Si O O Si O Si O O O O Si O O O O Si O O O Si O O Si O O Si O O Si Si Si O Hf Hf O O O O O O O O Hf O Hf O O O O O Hf O Hf O Hf O O O O O Hf Hf O O Hf Hf O O O O O Hf Hf O O O O Hf Hf O O O O Hf Hf O O O O Hf Hf O O Hf Hf O Hf Hf O O O Hf O Dy O O O O O Dy Dy Dy O Dy Sr O O O Sr O Dy O", "tags": "0000010110110111001010101011001011000011011001010110110111100001101001002212221211111122212121211221211122121112221111221221121112222221122122111111111111111111111", "positions_angstrom": [[2.89, 8.423, 5.68], [7.888, 6.806, 6.029], [8.286, 2.009, 7.007], [9.665, 8.575, 5.532], [4.387, 8.602, 5.105], [8.76, 3.582, 11.57], [6.776, 9.222, 8.562], [4.098, 3.553, 9.689], [9.147, 1.71, 16.49], [8.072, 8.752, 7.698], [5.177, 10.19, 16.354], [6.408, 5.647, 17.247], [1.938, 3.24, 6.747], [7.517, 0.071, 9.344], [7.022, 5.731, 14.646], [8.763, 5.997, 9.774], [1.843, 8.073, 8.222], [3.144, 2.26, 6.268], [5.796, 5.58, 15.718], [1.388, 6.0, 6.222], [6.007, 2.085, 10.388], [4.971, 0.527, 5.515], [0.953, 10.36, 10.735], [1.742, 9.541, 5.323], [10.277, 6.269, 10.439], [8.966, 5.626, 8.217], [7.969, 7.332, 10.023], [8.348, 5.327, 13.754], [0.643, 9.047, 7.68], [0.4, 2.81, 6.443], [1.065, 1.098, 9.578], [2.182, 4.626, 5.984], [3.802, 9.838, 11.19], [6.531, 10.442, 11.692], [7.006, 9.18, 5.27], [5.868, 2.868, 5.96], [1.496, 6.551, 7.754], [10.315, 5.756, 5.925], [2.498, 9.808, 10.244], [5.78, 8.752, 9.81], [8.16, 8.385, 6.104], [7.186, 1.03, 10.641], [3.871, 9.734, 15.493], [10.125, 0.452, 6.053], [8.85, 5.644, 6.593], [1.612, 2.356, 10.45], [0.329, 9.528, 6.142], [2.196, 8.275, 9.778], [4.987, 1.571, 8.019], [8.457, 1.971, 11.181], [1.102, 6.495, 12.696], [9.874, 1.693, 7.024], [2.452, 0.379, 8.989], [8.557, 6.715, 12.954], [2.157, 7.042, 5.245], [5.392, 8.269, 12.561], [5.399, 9.274, 11.306], [2.059, 4.895, 10.742], [9.682, 5.174, 14.64], [5.635, 9.435, 7.435], [4.702, 1.822, 6.426], [6.578, 3.609, 8.321], [3.113, 8.473, 7.297], [0.703, 5.448, 11.519], [10.322, 4.059, 11.86], [1.97, 3.516, 8.332], [2.478, 3.62, 9.849], [10.328, 1.296, 8.509], [8.047, 4.34, 6.129], [5.386, 2.761, 9.08], [7.188, 3.207, 6.851], [5.518, 9.542, 5.822], [3.434, 1.969, 22.067], [10.434, 0.499, 23.46], [1.9, 6.356, 17.455], [6.93, 1.968, 22.072], [5.179, 4.456, 23.837], [5.185, 6.897, 23.888], [8.725, 9.204, 13.709], [5.186, 9.706, 23.833], [8.686, 4.433, 17.134], [0.077, 3.455, 18.308], [8.69, 8.881, 20.188], [3.472, 9.395, 19.692], [3.158, 7.919, 18.194], [10.393, 4.89, 19.73], [10.431, 4.496, 21.88], [10.428, 7.22, 22.075], [10.439, 9.748, 21.876], [10.223, 1.099, 19.285], [1.686, 9.703, 23.831], [5.126, 7.15, 18.104], [3.431, 4.497, 21.882], [3.502, 4.541, 19.724], [10.432, 1.971, 22.074], [6.905, 4.623, 19.821], [1.808, 5.668, 19.578], [3.432, 7.218, 22.078], [8.68, 4.456, 23.836], [10.454, 6.309, 18.066], [6.936, 7.216, 22.069], [1.501, 1.998, 18.662], [8.476, 6.409, 17.514], [1.738, 3.241, 20.281], [1.686, 1.644, 23.884], [3.435, 0.498, 23.458], [5.396, 1.792, 18.747], [8.678, 6.9, 23.895], [1.629, 8.661, 20.276], [7.338, 0.716, 18.706], [8.7, 3.367, 20.218], [3.438, 9.742, 21.877], [6.932, 5.75, 23.464], [8.68, 3.086, 22.362], [5.204, 3.26, 20.297], [8.512, 5.843, 19.61], [1.717, 4.741, 16.218], [2.286, 0.147, 18.667], [6.931, 0.501, 23.463], [8.682, 8.336, 22.36], [4.874, 4.403, 15.217], [1.68, 4.452, 23.836], [8.686, 9.709, 23.828], [5.159, 8.285, 20.178], [8.666, 2.334, 18.321], [1.681, 8.334, 22.36], [10.368, 9.376, 17.647], [3.727, 5.378, 17.763], [5.011, 0.339, 19.992], [5.18, 1.649, 23.89], [5.181, 3.088, 22.362], [5.185, 8.334, 22.361], [1.676, 6.895, 23.89], [6.932, 9.746, 21.879], [10.427, 5.748, 23.466], [6.799, 9.464, 19.598], [5.16, 9.412, 17.841], [1.683, 3.086, 22.36], [3.429, 5.748, 23.467], [3.514, 2.827, 18.488], [8.68, 1.649, 23.889], [6.933, 4.494, 21.881], [10.451, 9.63, 19.59], [5.239, 5.782, 19.721], [8.998, 10.06, 15.858], [8.0, 3.932, 12.972], [1.72, 7.524, 15.824], [6.798, 3.199, 18.374], [8.221, 4.58, 10.425], [6.594, 9.864, 15.62], [10.357, 7.5, 14.438], [3.415, 3.382, 16.365], [1.842, 9.76, 16.486], [4.968, 1.291, 16.793], [10.353, 3.594, 16.006], [9.338, 8.665, 11.369], [7.08, 7.838, 18.351], [0.45, 9.667, 14.932], [1.648, 1.951, 16.626], [3.401, 7.682, 14.018], [5.104, 7.079, 15.73], [6.994, 8.12, 14.184], [8.684, 7.652, 15.937]]}, "structure_after_r2SCAN": {"cell_angstrom": [10.5, 10.5, 29.0], "elements": "Si O O O O Si Si O O O Si O Si O O Si Si O Si Si O O O O O O O Si O O Si O O O O O O O Si O Si Si O O Si O Si O O O O Si O O O O Si O O O Si O O Si O O Si O O Si Si Si O Hf Hf O O O O O O O O Hf O Hf O O O O O Hf O Hf O Hf O O O O O Hf Hf O O Hf Hf O O O O O Hf Hf O O O O Hf Hf O O O O Hf Hf O O O O Hf Hf O O Hf Hf O Hf Hf O O O Hf O Dy O O O O O Dy Dy Dy O Dy Sr O O O Sr O Dy O", "tags": "0000010110110111001010101011001011000011011001010110110111100001101001002212221211111122212121211221211122121112221111221221121112222221122122111111111111111111111", "positions_angstrom": [[2.89, 8.423, 5.68], [7.888, 6.806, 6.029], [8.286, 2.009, 7.007], [9.665, 8.575, 5.532], [4.387, 8.602, 5.105], [8.802, 3.363, 11.449], [6.776, 9.222, 8.562], [4.132, 3.516, 9.691], [9.016, 1.064, 16.369], [8.072, 8.752, 7.698], [5.022, 9.523, 16.243], [6.271, 4.964, 17.109], [1.938, 3.24, 6.747], [7.47, 0.064, 9.27], [6.873, 5.157, 14.518], [8.777, 5.887, 9.798], [1.843, 8.073, 8.222], [3.144, 2.26, 6.268], [5.648, 4.924, 15.584], [1.388, 6.0, 6.222], [6.051, 2.052, 10.396], [4.971, 0.527, 5.515], [0.977, 10.323, 10.739], [1.742, 9.541, 5.323], [10.305, 6.111, 10.433], [8.966, 5.626, 8.217], [8.011, 7.218, 10.127], [8.272, 4.831, 13.733], [0.643, 9.047, 7.68], [0.4, 2.81, 6.443], [1.071, 1.044, 9.564], [2.182, 4.626, 5.984], [3.844, 9.798, 11.134], [6.532, 10.339, 11.65], [7.006, 9.18, 5.27], [5.868, 2.868, 5.96], [1.496, 6.551, 7.754], [10.315, 5.756, 5.925], [2.515, 9.77, 10.237], [5.825, 8.656, 9.785], [8.16, 8.385, 6.104], [7.181, 0.934, 10.612], [3.723, 9.08, 15.369], [10.125, 0.452, 6.053], [8.85, 5.644, 6.593], [1.675, 2.277, 10.425], [0.329, 9.528, 6.142], [2.19, 8.237, 9.781], [4.987, 1.571, 8.019], [8.549, 1.768, 11.03], [1.073, 6.212, 12.724], [9.874, 1.693, 7.024], [2.443, 0.313, 8.955], [8.512, 6.218, 12.952], [2.157, 7.042, 5.245], [5.346, 8.08, 12.47], [5.409, 9.153, 11.285], [2.102, 4.8, 10.751], [9.569, 4.634, 14.656], [5.635, 9.435, 7.435], [4.702, 1.822, 6.426], [6.578, 3.609, 8.321], [3.113, 8.473, 7.297], [0.698, 5.246, 11.488], [10.348, 3.84, 11.765], [1.97, 3.516, 8.332], [2.519, 3.551, 9.834], [10.328, 1.296, 8.509], [8.047, 4.34, 6.129], [5.423, 2.733, 9.091], [7.188, 3.207, 6.851], [5.518, 9.542, 5.822], [3.28, 1.238, 21.926], [10.279, -0.232, 23.319], [1.765, 5.661, 17.325], [6.775, 1.237, 21.931], [5.024, 3.725, 23.696], [5.03, 6.166, 23.747], [8.551, 8.729, 13.681], [5.031, 8.974, 23.692], [8.535, 3.739, 17.051], [-0.058, 2.759, 18.167], [8.55, 8.182, 20.045], [3.315, 8.679, 19.574], [3.018, 7.21, 18.093], [10.231, 4.186, 19.587], [10.276, 3.766, 21.739], [10.274, 6.489, 21.934], [10.284, 9.017, 21.735], [10.063, 0.405, 19.149], [1.532, 8.972, 23.69], [4.978, 6.457, 17.986], [3.277, 3.766, 21.74], [3.354, 3.829, 19.585], [10.277, 1.24, 21.933], [6.75, 3.918, 19.686], [1.654, 4.941, 19.422], [3.277, 6.487, 21.936], [8.525, 3.725, 23.695], [10.307, 5.616, 17.907], [6.782, 6.485, 21.928], [1.35, 1.299, 18.525], [8.323, 5.73, 17.39], [1.594, 2.518, 20.145], [1.531, 0.913, 23.742], [3.28, -0.233, 23.317], [5.237, 1.084, 18.626], [8.523, 6.17, 23.754], [1.47, 7.931, 20.141], [7.194, -0.001, 18.542], [8.555, 2.673, 20.072], [3.283, 9.012, 21.736], [6.778, 5.019, 23.323], [8.526, 2.355, 22.221], [5.049, 2.541, 20.161], [8.354, 5.149, 19.476], [1.591, 4.046, 16.096], [2.108, -0.558, 18.584], [6.776, -0.23, 23.322], [8.527, 7.605, 22.219], [4.768, 3.718, 15.081], [1.525, 3.722, 23.695], [8.531, 8.978, 23.687], [5.011, 7.573, 20.032], [8.509, 1.641, 18.201], [1.527, 7.603, 22.219], [10.228, 8.688, 17.527], [3.592, 4.67, 17.626], [4.877, -0.379, 19.864], [5.025, 0.918, 23.749], [5.026, 2.357, 22.221], [5.03, 7.603, 22.22], [1.521, 6.164, 23.748], [6.778, 9.015, 21.738], [10.273, 5.018, 23.324], [6.654, 8.766, 19.47], [4.999, 8.718, 17.705], [1.528, 2.355, 22.219], [3.274, 5.017, 23.326], [3.361, 2.129, 18.348], [8.525, 0.918, 23.748], [6.778, 3.763, 21.74], [10.312, 8.939, 19.468], [5.09, 5.061, 19.589], [8.829, 9.446, 15.814], [7.992, 3.497, 12.845], [1.615, 6.899, 15.736], [6.633, 2.488, 18.251], [8.26, 4.425, 10.366], [6.449, 9.228, 15.528], [10.249, 6.946, 14.455], [3.287, 2.695, 16.224], [1.712, 9.137, 16.393], [4.798, 0.614, 16.675], [10.207, 2.933, 15.91], [9.386, 8.51, 11.49], [6.924, 7.14, 18.226], [0.307, 9.074, 14.844], [1.516, 1.226, 16.5], [3.288, 7.139, 13.909], [4.936, 6.41, 15.612], [6.871, 7.55, 14.087], [8.498, 7.04, 15.851]]}, "notes_on_the_results": {"known_limit": "Where our DFT code holds a lanthanide's 4f shell in the core, it uses pslibrary's PAW files with an added f projector. That projector was set by agreement with VASP, so a repeat in VASP isn't wholly independent. "}, "run_times": ["melt and quench of 2 cells with the learned potential PET-MAD, 64 runs (163 atoms): 3,008 to 5,317 s each on 4 vCPUs (AMD EPYC, Intel Xeon).", "r²SCAN relaxation in our DFT code, 128 runs (163 atoms): 132 to 800 s each on 16 vCPUs (AMD EPYC, Intel Xeon).", "HSE06 single point in our DFT code, 4 runs (163 atoms): 485 to 1,202 s each on 16 vCPUs (AMD EPYC, Intel Xeon)."]}